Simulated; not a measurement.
{"formula": "Ba3GeO5", "space_group": "R3m", "property": "band gap under pressure", "method": {"name": "r²SCAN, from cells of slightly less and more volume with the shape and atoms relaxed, at 0 K", "program": "dft", "known_error": "In our tests of r²SCAN on nine mostly stiff crystals without moments, the gap's dE/d ln V was on average 1.0 eV from the measured one and its dE/dP 7 meV per GPa, though a soft crystal's error per GPa can be many times that."}, "notes": ["The remaining notes are on the crystal's structure and ground state.", "The gap in r²SCAN is typically 20 to 30% too narrow, by our tests."], "caution": "Some of these results are doubtful; see the notes after them.", "values": {"gap_slope_with_pressure_meV_per_GPa": 18.3, "gap_slope_with_log_volume_eV": -1.38, "least_direct_gap_slope_with_log_volume_eV": -1.38, "hydrostatic_bulk_modulus_GPa": 75.1}, "structure": {"cell": {"a": 7.975, "c": 28.396}, "sites": [["Ba", "9b", 0.1567, 0.8433, 0], ["Ba", "9b", 0.1659, 0.8341, 0.7772], ["Ba", "9b", 0.1767, 0.8233, 0.5548], ["Ge", "3a", 0, 0, 0.2215], ["Ge", "3a", 0, 0, 0.4404], ["Ge", "3a", 0, 0, 0.6611], ["O", "3a", 0, 0, 0.0562], ["O", "3a", 0, 0, 0.1595], ["O", "3a", 0, 0, 0.3779], ["O", "3a", 0, 0, 0.5987], ["O", "3a", 0, 0, 0.8291], ["O", "3a", 0, 0, 0.9431], ["O", "9b", 0.1204, 0.8796, 0.6822], ["O", "9b", 0.1209, 0.8791, 0.4611], ["O", "9b", 0.2121, 0.7879, 0.9079]], "relaxed_in": "r²SCAN", "starting_structure": "a calculated one from the Alexandria database"}, "ground_state": {"method": "r²SCAN", "program": "dft", "energy_above_hull_meV_per_atom": 51, "band_gap_eV": 3.3, "magnetic_order": "none"}, "notes_on_the_results": {"notes": ["With 2% less and more volume (steps of 0.02 in ln V), and the shape and atoms relaxed, the pressure changes by +1.57 and −1.43 GPa, which is a bulk modulus of 75.1 GPa. Each 1% of volume changes a by 0.30% and c by 0.39%.", "The r²SCAN gap changes by +28 meV when squeezed and by −27 meV when stretched, so dE/d ln V is −1.38 eV and dE/dP is 18.3 meV per GPa.", "The gap stays direct, so the least direct gap has nearly the same slope.", "Its elastic constants didn't settle whether the structure is mechanically stable, and these results are for it with its symmetry kept.", "The remaining notes are on the crystal's structure and ground state.", "The crystal lies 51 meV per atom above another structure of this formula, one from the Materials Project in space group P4/ncc."]}, "run_times": {"this_property": ["r²SCAN relaxation in a fixed cell, 5 runs (27 atoms, 108 k-points): from 21 s (2 steps) to 34 s (5 steps) on 16 vCPUs (AMD EPYC), summing to 2.2 min.", "r²SCAN single point with band energies, 3 runs (27 atoms, 25 k-points, bands at 26 k-points): 14 to 16 s each on 16 vCPUs (AMD EPYC), summing to 46 s.", "Together these used 48 vCPU-minutes."]}}